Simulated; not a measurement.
{"material": "P6/mmm YSi₂(10-11) on Fm-3m LaMg₃(100)", "family": "joints between two conductors", "design": {"substrate": "LaMg3", "film": "YSi2 P6/mmm", "fit": 1}, "method": "One abrupt interface between two stoichiometric slabs in vacuum, at 0 K, with the film strained to the substrate. Indices are on the axes of each space group's standard setting. Each crystal was relaxed beforehand in r²SCAN+rVV10 in VASP. The learned potential PET-MAD ranked its faces and endings, and with D3 chose the arrangement, and but for magnetic metals and some other magnets set the film's thinning and inner displacements and each slab's far face, which DFT holds as they are. r²SCAN+rVV10 in our DFT code (PAW, 480 eV, dipole correction) relaxed up to 6 Å on each side of the interface, and the same atoms of each slab alone, for up to three pairs of endings. The values are those of the pair with the highest work of separation less the cost of its two cuts, which is the potential's less what the bare slabs gain in DFT.", "check_against_measurements": {"summary": "The works were compared with published values for 30 pairs. The 6 pairs of solid elements, whose values rest on estimated surface energies, were 0.27 J/m² off (root mean square), but the 24 of a metal on a carbide, nitride or boride, mostly measured as liquid drops and then raised by 28% (the median by which the solid metals' calculated surface energies exceed their liquids' measured surface tensions), were 1.3 J/m² too high on average, and their differences hardly beat predicting none (1.15 against 1.26 J/m²). The work functions of 41 faces, nearly all of elements, were 0.31 eV off, and 0.11 eV too low on average. Works between other compounds, and the distance, are unchecked. About a fifth of the library was added after this comparison: most of its magnets, ordered alloys and semimetals, every crystal of over 24 atoms, and those with Pr, Nd or a noble gas.", "properties": {"work of separation": {"bar": "missed, with an error in a change of 1.18 J/m², against a bar of 0.45 and 1.44 for predicting no change", "least_change_taken_as_resolved": "1.45 J/m²"}, "contact potential": {"bar": "missed, with an error in a change of 0.41 eV, against a bar of 0.30 and 0.82 for predicting no change", "least_change_taken_as_resolved": "0.45 eV"}}}, "warnings": ["Nothing tests how far the two crystals would react in time, or whether this interface could be grown. Other faces, endings or oxygen contents can give very different values."], "caution": "Some of these results are doubtful; see the notes after them.", "substrate": {"formula": "LaMg3", "space_group": "Fm-3m", "lattice_lengths_A": [7.47, 7.47, 7.47], "face": "(100)", "cells_in_the_ending": 1, "outer_planes_before_relaxing": "LaMg, Mg₂ at 1.9 Å", "on_the_relaxed_bare_face": "each element's outermost atom lies at a depth of 0.0 Å for La and 0.2 Å for Mg", "bare_work_function_eV": 3.19}, "film": {"formula": "YSi2", "space_group": "P6/mmm", "lattice_lengths_A": [4.067, 4.067, 3.975], "face": "(10-11)", "cells_in_the_ending": 1, "outer_planes_before_relaxing": "Si, Y at 0.4 Å, Si at 0.9 Å, Si at 2.6 Å", "on_the_relaxed_bare_face": "each element's outermost atom lies at a depth of 0.0 Å for Si and 0.6 Å for Y", "note": "The lattice lengths are the unstrained crystal's, and the bare levels the strained film's.", "bare_work_function_eV": 4.11}, "fit": "5 cells of YSi₂(10-11) on 4 of LaMg₃(100), with [10-1-2] along [011], in 111.6 Å² and 139 atoms; the film is strained by +3.9% and −0.5% in the plane and −1.3% along its normal", "values": {"work_of_separation_J_per_m2": 1.81, "shortest_distance_across_A": 2.66, "contact_potential_eV": 0.92}, "standard_errors": {}, "definitions": {"work_of_separation_J_per_m2": "The energy to part the interface into two relaxed slabs, with the film still strained.", "shortest_distance_across_A": "The shortest distance between an atom of the substrate and one of the film.", "contact_potential_eV": "The film's work function less the substrate's, on the bare faces that join."}, "search": ["the learned potential PET-MAD, with D3's dispersion, relaxed 32 placings of 2 pairs of endings, and has a work of separation of 1.96 J/m² for this one", "LaMg₃ ends, before relaxing and in one cell of its face, in LaMg, Mg₂ at 1.9 Å", "YSi₂ ends, before relaxing and in one cell of its face, in Si, Y at 0.4 Å, Si at 0.9 Å, Si at 2.6 Å"], "other_endings": ["in the same DFT with LaMg₃ ending in Mg₂, LaMg at 1.9 Å, which ranks 0.37 J/m² behind: contact potential +0.73 eV and work of separation 1.43 J/m², with a bare work function of 3.39 eV for LaMg₃ and Si–Mg nearest across (its joined cell's furthest atom, of Mg, moved 2.68 Å; less sure, for a rearranged joined cell)"], "bonding": "shortest distance across 2.66 Å (Si–Mg, the film's atom first); contacts within 1.17 times their covalent radii and 0.7 Å of both atoms' shortest: Si–Mg 4.5 per nm² at 2.66–2.86 Å, Si–La 10.8 per nm² at 2.98–3.34 Å, Y–Mg 2.7 per nm² at 3.32–3.37 Å, Y–La 1.8 per nm² at 3.61 Å", "structure": {"cell_A": [[-10.564, 0.0, 0.0], [-5.282, -10.564, 0.0], [0.0, 0.0, 40.32]], "symbols": "Mg Mg La Mg Mg Mg La Mg Mg Mg La Mg Mg Mg La Mg Mg Mg La Mg Mg Mg La Mg Mg Mg La Mg Mg Mg La Mg Mg Mg La Mg Mg Mg La Mg Mg Mg La Mg Mg Mg La Mg Mg Mg La Mg Mg Mg La Mg Mg Mg La Mg Mg Mg La Mg Si Y Si Si Y Si Si Y Si Si Y Si Si Y Si Si Y Si Si Y Si Si Y Si Si Y Si Si Y Si Si Y Si Si Y Si Si Y Si Si Y Si Si Y Si Si Y Si Si Y Si Si Y Si Si Y Si Si Y Si Si Y Si Si Y Si Si Y Si Si Y Si Si Y Si", "substrate_atoms": 64, "positions_from_the_learned_potential_A": [[-7.92, -5.29, 6.81], [-10.57, -2.65, 6.81], [-7.92, -2.64, 8.78], [-10.56, -5.29, 8.75], [-10.56, -2.64, 10.62], [-7.92, -5.28, 10.62], [-10.56, -5.28, 12.44], [-7.92, -2.64, 12.44], [-7.92, -5.28, 14.31], [-10.56, -2.64, 14.31], [-7.91, -2.6, 16.14], [-10.6, -5.32, 16.07], [-10.56, -2.85, 17.89], [-8.08, -5.25, 17.9], [-10.59, -5.47, 20.05], [-7.93, -2.49, 19.67], [-13.2, -5.29, 6.81], [-5.29, -2.65, 6.81], [-2.64, -2.64, 8.78], [-5.28, -5.29, 8.75], [-5.28, -2.64, 10.62], [-13.2, -5.28, 10.62], [-5.28, -5.28, 12.44], [-2.64, -2.64, 12.44], [-2.64, -5.28, 14.31], [-5.28, -2.64, 14.31], [-2.65, -2.68, 16.14], [-5.31, -5.27, 16.17], [-5.28, -2.41, 17.93], [-2.73, -5.35, 18.03], [-5.59, -5.0, 19.92], [-2.68, -2.8, 19.66], [-2.64, -0.0, 6.81], [-10.57, -7.93, 6.81], [-7.92, -7.92, 8.78], [-5.28, -0.01, 8.75], [-10.56, -7.92, 10.62], [-7.92, -10.56, 10.62], [-10.56, -10.56, 12.44], [-7.92, -7.92, 12.44], [-7.92, -10.56, 14.31], [-10.56, -7.92, 14.31], [-7.86, -7.92, 16.16], [-10.61, -10.51, 16.1], [-10.55, -7.87, 17.82], [-2.77, -0.02, 17.9], [-10.57, -10.27, 20.03], [-7.78, -7.91, 19.71], [-7.92, -0.0, 6.81], [-5.29, -7.93, 6.81], [-13.2, -7.92, 8.78], [-10.56, -0.01, 8.75], [-5.28, -7.92, 10.62], [-13.2, -10.56, 10.62], [-5.28, -10.56, 12.44], [-13.2, -7.92, 12.44], [-13.2, -10.56, 14.31], [-5.28, -7.92, 14.31], [-13.23, -7.93, 16.11], [-0.02, -0.03, 16.17], [-5.21, -7.97, 18.14], [-13.33, -10.49, 18.07], [-0.34, -0.38, 19.98], [-13.21, -7.89, 19.77], [-1.9, -1.55, 33.51], [-15.53, -10.0, 32.85], [-8.0, -10.0, 32.7], [-9.41, -1.55, 30.78], [-1.89, -1.55, 30.37], [-15.44, -10.0, 29.96], [-6.46, -10.0, 28.21], [-9.48, -1.55, 27.8], [-1.93, -1.55, 27.37], [-3.49, -1.61, 25.62], [-6.48, -9.98, 25.28], [-9.45, -1.46, 24.78], [-10.97, -1.25, 22.96], [-8.68, -3.64, 22.75], [-6.45, -9.5, 22.41], [-12.46, -10.0, 33.51], [-10.25, -7.88, 32.85], [-13.28, -7.89, 32.7], [-9.41, -10.0, 30.78], [-12.46, -10.0, 30.37], [-10.16, -7.89, 29.96], [-11.74, -7.88, 28.21], [-9.48, -10.0, 27.8], [-12.49, -10.0, 27.37], [-14.05, -9.87, 25.6], [-11.78, -7.88, 25.17], [-9.5, -10.03, 24.86], [-10.98, -10.08, 23.02], [-3.4, -1.54, 22.74], [-11.66, -7.89, 22.03], [-7.18, -7.89, 33.51], [-4.97, -5.77, 32.85], [-8.0, -5.78, 32.7], [-4.13, -7.89, 30.78], [-7.18, -7.88, 30.37], [-4.88, -5.78, 29.96], [-6.46, -5.77, 28.21], [-4.2, -7.88, 27.8], [-7.21, -7.88, 27.37], [-8.8, -7.88, 25.68], [-6.48, -5.78, 25.28], [-4.45, -7.88, 24.52], [-5.08, -7.93, 21.02], [-13.89, -9.92, 22.65], [-6.38, -6.35, 22.44], [-12.46, -5.78, 33.51], [-10.25, -3.66, 32.85], [-2.72, -3.66, 32.7], [-9.41, -5.78, 30.78], [-12.46, -5.77, 30.37], [-10.16, -3.66, 29.96], [-11.74, -3.66, 28.21], [-9.48, -5.77, 27.8], [-12.49, -5.77, 27.37], [-3.48, -5.89, 25.59], [-11.73, -3.6, 25.17], [-9.5, -5.74, 24.86], [-10.97, -5.7, 23.02], [-8.8, -7.88, 22.86], [-11.68, -3.33, 21.96], [-7.18, -3.66, 33.51], [-4.97, -1.55, 32.85], [-8.0, -1.55, 32.7], [-4.13, -3.66, 30.78], [-7.18, -3.66, 30.37], [-4.88, -1.55, 29.96], [-6.46, -1.54, 28.21], [-4.2, -3.66, 27.8], [-7.21, -3.66, 27.37], [-8.77, -3.6, 25.63], [-6.45, -1.58, 25.17], [-4.18, -3.75, 24.75], [-5.68, -3.99, 22.9], [-3.32, -5.87, 22.64], [-6.38, -1.86, 21.97]], "relaxed_positions_A": [[-7.92, -5.29, 6.81], [-10.57, -2.65, 6.81], [-7.92, -2.64, 8.78], [-10.56, -5.29, 8.75], [-10.56, -2.64, 10.62], [-7.92, -5.28, 10.62], [-10.56, -5.28, 12.44], [-7.92, -2.64, 12.44], [-7.92, -5.28, 14.31], [-10.56, -2.64, 14.31], [-7.92, -2.59, 16.21], [-10.59, -5.3, 16.13], [-10.56, -2.78, 18.01], [-7.99, -5.23, 17.98], [-10.55, -5.48, 20.08], [-7.94, -2.46, 19.79], [-13.2, -5.29, 6.81], [-5.29, -2.65, 6.81], [-2.64, -2.64, 8.78], [-5.28, -5.29, 8.75], [-5.28, -2.64, 10.62], [-13.2, -5.28, 10.62], [-5.28, -5.28, 12.44], [-2.64, -2.64, 12.44], [-2.64, -5.28, 14.31], [-5.28, -2.64, 14.31], [-2.64, -2.69, 16.22], [-5.3, -5.26, 16.19], [-5.29, -2.48, 18.0], [-2.77, -5.35, 18.14], [-5.58, -4.94, 20.13], [-2.66, -2.82, 19.8], [-2.64, -0.0, 6.81], [-10.57, -7.93, 6.81], [-7.92, -7.92, 8.78], [-5.28, -0.01, 8.75], [-10.56, -7.92, 10.62], [-7.92, -10.56, 10.62], [-10.56, -10.56, 12.44], [-7.92, -7.92, 12.44], [-7.92, -10.56, 14.31], [-10.56, -7.92, 14.31], [-7.89, -7.92, 16.21], [-10.59, -10.54, 16.12], [-10.55, -7.93, 17.91], [-2.71, -0.04, 17.99], [-10.54, -10.36, 20.11], [-7.74, -7.92, 19.75], [-7.92, -0.0, 6.81], [-5.29, -7.93, 6.81], [-13.2, -7.92, 8.78], [-10.56, -0.01, 8.75], [-5.28, -7.92, 10.62], [-13.2, -10.56, 10.62], [-5.28, -10.56, 12.44], [-13.2, -7.92, 12.44], [-13.2, -10.56, 14.31], [-5.28, -7.92, 14.31], [-13.19, -7.91, 16.17], [-0.03, -0.01, 16.18], [-5.2, -7.92, 18.17], [-13.33, -10.48, 18.13], [-0.31, -0.32, 20.14], [-13.15, -7.92, 19.85], [-1.99, -1.58, 33.58], [-15.63, -10.03, 32.92], [-8.09, -10.04, 32.77], [-9.5, -1.58, 30.85], [-1.99, -1.58, 30.44], [-15.54, -10.03, 30.03], [-6.55, -10.03, 28.28], [-9.57, -1.58, 27.86], [-2.02, -1.58, 27.44], [-3.53, -1.65, 25.69], [-6.51, -10.05, 25.36], [-9.47, -1.45, 24.87], [-10.95, -1.36, 23.01], [-8.69, -3.6, 22.85], [-6.22, -9.25, 22.58], [-12.55, -10.03, 33.58], [-10.34, -7.92, 32.92], [-13.38, -7.92, 32.77], [-9.5, -10.03, 30.85], [-12.55, -10.03, 30.44], [-10.26, -7.92, 30.03], [-11.83, -7.92, 28.28], [-9.57, -10.03, 27.86], [-12.59, -10.03, 27.44], [-14.06, -9.85, 25.63], [-11.76, -7.91, 25.25], [-9.47, -10.06, 24.91], [-10.92, -10.09, 23.06], [-3.4, -1.64, 22.86], [-11.61, -7.9, 22.11], [-7.27, -7.92, 33.58], [-5.06, -5.8, 32.92], [-8.09, -5.81, 32.77], [-4.22, -7.92, 30.85], [-7.27, -7.92, 30.44], [-4.97, -5.81, 30.03], [-6.55, -5.8, 28.28], [-4.29, -7.92, 27.86], [-7.3, -7.92, 27.44], [-8.83, -7.91, 25.73], [-6.51, -5.78, 25.37], [-4.58, -7.91, 24.43], [-4.99, -7.91, 20.99], [-13.81, -9.99, 22.74], [-6.21, -6.57, 22.58], [-12.55, -5.81, 33.58], [-10.34, -3.69, 32.92], [-2.81, -3.7, 32.77], [-9.5, -5.81, 30.85], [-12.55, -5.8, 30.44], [-10.26, -3.7, 30.03], [-11.83, -3.69, 28.28], [-9.57, -5.8, 27.86], [-12.59, -5.8, 27.44], [-3.5, -5.97, 25.63], [-11.76, -3.68, 25.26], [-9.47, -5.76, 24.91], [-10.92, -5.72, 23.05], [-8.76, -7.89, 22.91], [-11.69, -3.48, 22.12], [-7.27, -3.7, 33.58], [-5.06, -1.58, 32.92], [-8.09, -1.58, 32.77], [-4.22, -3.7, 30.85], [-7.27, -3.69, 30.44], [-4.97, -1.58, 30.03], [-6.55, -1.58, 28.28], [-4.29, -3.69, 27.86], [-7.3, -3.69, 27.44], [-8.81, -3.61, 25.69], [-6.47, -1.58, 25.26], [-4.19, -3.8, 24.88], [-5.66, -3.91, 23.02], [-3.25, -5.82, 22.74], [-6.4, -1.81, 22.1]], "largest_force_eV_per_A": 0.102}, "notes_on_the_results": {"warnings": ["The joined cell has rearranged, moving an atom of Si in YSi₂ by 2.3 Å, and another search could end elsewhere."]}, "run_times": ["structure search with the learned potential PET-MAD and D3 (139 atoms): 169 s on 16 vCPUs (AMD EPYC).", "r²SCAN+rVV10 relaxation of a slab in our DFT code, 5 runs (64 to 139 atoms): 51 to 689 s each on 16 vCPUs (AMD EPYC, Intel Xeon).", "r²SCAN+rVV10 single point of a slab in our DFT code, 5 runs (64 to 139 atoms): 49 to 282 s each on 16 vCPUs (AMD EPYC)."]}